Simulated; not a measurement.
{"formula": "Ra4LuMn3O12", "space_group": "R-3m", "property": "magnetocrystalline anisotropy and orbital moments", "method": {"name": "r²SCAN with spin–orbit coupling, by second variation with a local stand-in for r²SCAN's exchange–correlation kernel in the spins' response", "program": "dft", "known_error": "On 20 ferromagnetic metals in our tests, given their measured structures and orders, it had the measured easy direction for 15 and the anisotropy constant within a factor of two for 10, but another order can reverse its sign."}, "notes": ["These values belong to the calculated collinear order, which may well not be the real one, and another order would have others.", "The finest k-mesh has 1,568 points, with 158 empty bands and a smearing of 0.1 eV.", "An element's sites are numbered as they come in the structure.", "The remaining notes are on the crystal's structure and ground state.", "Nearly all the compounds of Ra from which the hull is built are copies of like elements' compounds, so a missing competing phase is likelier than usual.", "r²SCAN+U can choose the wrong magnetic order, or give one to a crystal that really has none."], "caution": "The crystal's structure or ground state is in some doubt; see the notes after the results.", "structure": {"cell": {"a": 5.883, "c": 28.521}, "sites": [["Ra", "6c", 0, 0, 0.1297], ["Ra", "6c", 0, 0, 0.2852], ["Lu", "3a", 0, 0, 0], ["Mn", "3b", 0, 0, 0.5], ["Mn", "6c", 0, 0, 0.4101], ["O", "18h", 0.1427, 0.8573, 0.4573], ["O", "18h", 0.1563, 0.8437, 0.6232]], "relaxed_in": "r²SCAN+U (U = 1.7 eV on Mn)", "starting_structure": "a guess, made by putting other elements into another crystal's structure, with its cell estimated from like compounds, by learned potentials and a fit to DFT's volumes"}, "values": {"anisotropy_constant_MJ_per_m3": null}, "ground_state": {"method": "r²SCAN+U", "program": "dft", "energy_above_hull_meV_per_atom": 1, "magnetic_order": "ferromagnetic", "kind_of_order_is_decided_in_this_method": false}, "notes_on_the_results": {"notes": ["None of the figures below is given as a value, since it is an oxide or a halide that comes out as a metal, which is often false and then spoils the anisotropy.", "Spin–orbit coupling is added to the collinear state by second variation. In r²SCAN the spin moments within atomic spheres are Mn1 2.37, Mn2 2.31 μB. This calculation leaves out the U, so its moments and gap differ from the ground state's. The net spin moment gives μ₀M = 0.33 T.", "The easy axis comes out as c. Spins at right angles to it, along a, cost 1.03 meV per magnetic atom more, so K = 1.73 MJ/m³, to within about 0.09 from the k-points and their smearing.", "Orbital moments within atomic spheres, in second variation, with the spins along c and then along a, and positive where parallel to the atom's spin: Lu 0.019 and 0.016; Mn1 0.019 and −0.012; Mn2 −0.004 and −0.021 μB.", "The remaining notes are on the crystal's structure and ground state.", "The magnetic order is undecided, since the lowest states are too close to rank with confidence.", "The ground state's Fermi level lies about 0.2 eV below a gap of about 2.4 eV, with 1 hole between them for every 20 atoms. A functional without exact exchange, or a high symmetry, can spread out a carrier that the real crystal traps.", "The crystal comes out as a metal with its U, which suits insulators: a U favours moments, and an order of charges or orbitals that would open a gap can be missed."]}, "run_times": {"this_property": ["r²SCAN single point with force-theorem magnetic anisotropy, 2 runs (20 atoms, 196 k-points, spin-polarised): 2.1 min and 4.2 min (1,568-point k-mesh for the non-self-consistent bands) on 16 vCPUs (Intel Xeon).", "pymatgen, Ewald sums of magnetic dipoles: 1 s on 4 vCPUs (AMD EPYC).", "Together these used 1.7 vCPU-hours."]}}